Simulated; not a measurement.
{"formula": "Cd2ZnO3", "space_group": "Imm2", "property": "point defect", "of": {"defect": "In on Cd's site"}, "method": {"name": "DD-RSH-CAM supercell at one k-point, with the atoms held where r²SCAN left them after a search in PBEsol, and corrected for its size", "program": "VASP 6.6.1, with our DFT code for the band gap and the permittivities, and pydefect 0.10.1 for the correction", "known_error": "Seventeen donors' levels were 0.19 eV from measured ones on average, but the six deeper than 0.1 eV were 0.4 off and the worst 1.7."}, "notes": ["The remaining notes are on the crystal's structure and ground state.", "The gap of an oxide of Zn, Cd, In or tetravalent Sn in r²SCAN is often half the real one."], "caution": "Some of these results are doubtful; see the notes after them.", "values": {"host_band_gap_eV": 1.78, "stable_charges": [1, 0], "further_charges_may_be_stable": true, "transition_levels": [{"charges": "+1/0", "above_valence_band_eV": 1.77, "below_conduction_band_eV": 0.01, "kind": "shallow donor"}]}, "structure": {"cell": {"a": 3.42, "b": 10.414, "c": 4.924}, "sites": [["Cd", "4d", 0, 0.3369, 0], ["Zn", "2a", 0, 0, 0.0044], ["O", "2b", 0, 0.5, 0.7157], ["O", "4d", 0, 0.1548, 0.7773]], "relaxed_in": "r²SCAN", "starting_structure": "a calculated one from the Alexandria database"}, "ground_state": {"method": "r²SCAN", "program": "our DFT code", "energy_above_hull_meV_per_atom": 77, "magnetic_order": "none"}, "notes_on_the_results": {"notes": ["Those differ slightly, which adds to the error of any difference between the runs, and can by itself fail a check.", "Charges from +1 to −1 were calculated, in a supercell of 54 atoms whose images lie 10.3 Å apart. There, at one mean-value k-point, away from Γ, VASP relaxed ten defect structures with PBEsol, and then, with r²SCAN, the best at each charge that the defect held. A relaxation stops, often at its first step in the second functional, once it is predicted to gain under 4 meV more in the first or 8 meV in the second, and that gain is counted. One that runs out of steps may have up to 50 meV left. The size correction (after Kumagai and Oba) uses a static permittivity of 11.1 to 11.8 by axis, from our DFT code's perturbation theory with r²SCAN. That functional gives this crystal a direct gap of only 0.23 eV, so the permittivity is a rough one, from a coarse k-mesh that avoids the points of high symmetry.", "VASP then ran DD-RSH-CAM on two of the defect's structures and on the perfect cell, with the atoms held. Those are the states that were stable in r²SCAN or might become so, and the hybrid hasn't tested any other charge. The valence-band top is the perfect cell's highest level, moved by r²SCAN's step from its k-point to the true top, and the gap of 1.8 eV is DD-RSH-CAM's by our DFT code. DD-RSH-CAM's share of exact exchange falls from 100% at short range to 13% at long range, which is the inverse of the crystal's electronic permittivity, and is half way between at 0.4 Å.", "As the Fermi level rises through the gap, the defect's charge goes from +1 to 0. (+1/0) is shallow: no deeper state of its electron was found, and a hydrogen-like model with a calculated band mass of 0.1 free-electron masses binds it by roughly 0.011 eV. No negative state was found to be stable in the gap.", "Counting from the valence-band top, the study from r²SCAN's energies, in HSE06's gap of 1.3 eV, has (+1/0) shallow, about 0.011 eV from the conduction-band bottom by a hydrogen-like model.", "At a charge of +1, it has 4 O at 2.08 Å, where Cd had 4 O at 2.19 Å.", "In DD-RSH-CAM some of the charge is in a band at a charge of 0, so that state is left out.", "At a charge of −1 the extra electrons spread widely from each of the search's usual starting structures that settled in PBEsol, whose conduction band lies too low. So four distorted starting structures were relaxed again at a k-point where that band lies 0.87 eV higher. None gave a settled structure with those electrons localised in the gap. A DX centre isn't ruled out.", "These further numbers aren't settled. A state at a charge of 0 isn't counted, since some of the charge is in a band. If it is counted, then by DD-RSH-CAM's own states, at +1 and 0, (+1/0) lies 0.65 eV inside the conduction band. The energy of so spread an electron depends on the cell. At its one k-point, the perfect crystal's lowest empty level lies 1.12 eV above the conduction-band bottom, and the electron gains up to 0.27 eV by exchange with itself.", "With so narrow a gap in r²SCAN the bands are far from parabolic, so the band mass is rough, and so is a shallow level's depth. Only the nearest neighbours are listed, so longer bonds may be left out.", "A shallow level's depth isn't the hybrid's own, since the model takes its mass and permittivity from the study in r²SCAN. In our tests on nine oxides of Zn, Cd or main-group metals, DD-RSH-CAM's gap was always wider than the measured one, by 0.7 eV on average. So this gap may be too wide, and levels may lie nearer one edge or both than is given."]}, "run_times": {"this_property": ["Our DFT code, r²SCAN DFPT permittivity and Born charges with their ground state (6 atoms, 480 k-points, 2,592-point k-mesh for the density and further k-points of its own for the field's response): 49 s on 16 vCPUs (AMD EPYC).", "Our DFT code, RPA@r²SCAN dielectric matrix at one q-point with its ground state (6 atoms, 9 k-points, 787 empty bands, 150 eV screening cutoff): 17 s on 4 vCPUs (AMD EPYC).", "Our DFT code, DD-RSH-CAM single point (6 atoms, 243 k-points): 66 s on 16 vCPUs (AMD EPYC).", "Our DFT code, r²SCAN single point (6 atoms, 120 k-points): 5 s on 4 vCPUs (Intel Xeon 6975P-C).", "Our DFT code, HSE06 single point (6 atoms, 243 k-points): 35 s on 16 vCPUs (AMD EPYC).", "Our DFT code, r²SCAN single point with band energies (6 atoms, 243 k-points, bands at 4 k-points): 11 s on 4 vCPUs (Intel Xeon 6975P-C).", "Our DFT code, r²SCAN DFPT permittivity and Born charges with their ground state (6 atoms, 135 k-points): 6.2 min on 4 vCPUs (AMD EPYC 7R32).", "Our DFT code, r²SCAN DFPT Γ-point phonons with their ground state (6 atoms, 135 k-points): 12 min on 4 vCPUs (Intel Xeon 6975P-C).", "pydefect, finite-size charge corrections, 10 runs: 2 to 3 s each on 4 vCPUs, summing to 25 s.", "Its runs, timed or not, include those on the perfect crystal, and the semilocal search for the defect's structures."]}}